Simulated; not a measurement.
{"formula": "HgCdS2", "space_group": "P-4m2", "property": "Bader charges", "method": {"name": "r²SCAN+rVV10, with Bader's analysis of the density", "program": "our DFT code", "known_error": "In our tests on over 100 crystals, our DFT code's and VASP's mean charges of an element differed by 0.01 e in the median, and by about 0.3 e at most, in perchlorates, where our DFT code's match a calculation with all the electrons."}, "notes": ["A Bader charge is not an oxidation state: in a salt it's usually smaller, and in an alloy it also counts how the atoms share the space.", "Our own script averages the atoms' charges, and gives any maximum of the density on a bond between two like atoms of a non-metal or metalloid to those atoms.", "The values leave out spin–orbit coupling.", "The remaining notes are on the crystal's structure and ground state.", "Without spin–orbit coupling, a narrow gap in r²SCAN+rVV10 of a compound of Sb, Te, Hg or Tl can be too wide as well as too narrow."], "structure": {"cell": {"a": 4.16, "c": 5.85}, "sites": [["Hg", "1a", 0, 0, 0], ["Cd", "1c", 0.5, 0.5, 0.5], ["S", "2g", 0, 0.5, 0.2533]], "relaxed_in": "r²SCAN+rVV10", "starting_structure": "a calculated one from the Open Quantum Materials Database"}, "values": {"mean_charges_e": {"Hg": 0.59, "Cd": 0.93, "S": -0.76}, "mean_basin_volumes_Å3": {"Hg": 25.2, "Cd": 20.5, "S": 27.8}}, "ground_state": {"method": "r²SCAN+rVV10", "program": "our DFT code", "energy_above_hull_meV_per_atom": 26, "magnetic_order": "none"}, "run_times": {"this_property": ["Our DFT code, r²SCAN+rVV10 single point with Bader charges (4 atoms, 392 k-points): 10 s on 4 vCPUs (AMD EPYC)."]}}